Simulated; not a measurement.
{"formula": "La4Bi2O", "space_group": "I4/mmm", "property": "surface energy and work function", "of": {"face": "(1 0 3)", "termination": "half a plane of LaO, with Bi at 0.31 Å beneath it as cut"}, "method": {"name": "r²SCAN+rVV10 on a slab", "program": "dft"}, "notes": ["The cut leaves half of one plane on each side, and a face that ends in a whole plane can have very different values.", "The slab is bare and stoichiometric. A learned potential (PET-OMat) chose its cut and starting positions, from which r²SCAN+rVV10 relaxed it, with its middle held.", "The values leave out spin–orbit coupling."], "caution": "Some of these results are doubtful; see the notes after them.", "values": {"surface_energy_J_per_m2": null, "work_function_eV": null}, "structure": {"cell": {"a": 4.799, "c": 18.054}, "sites": [["La", "4c", 0, 0.5, 0], ["La", "4e", 0, 0, 0.1762], ["Bi", "4e", 0, 0, 0.3607], ["O", "2a", 0, 0, 0]], "relaxed_in": "r²SCAN+rVV10", "starting_structure": "a calculated one from the Alexandria database", "slab": {"atoms": 56, "thickness_A": 15.0, "surface_cell": {"a": 4.8, "b": 23.09, "gamma": 90.0}}}, "ground_state": {"method": "r²SCAN+rVV10", "program": "dft", "energy_above_hull_meV_per_atom": 81, "magnetic_order": "none"}, "notes_on_the_results": {"notes": ["More than 3.5 Å below the face, neighbouring atoms move 1.0 Å against each other as the slab relaxes, so it may no longer be a piece of this crystal. So its figures are unreliable, and none is given as a value.", "The cut breaks 14.4 La–Bi (3.33 to 3.48 Å), 10.8 La–La (3.39 to 3.98 Å) and 3.6 La–O (2.40 to 3.18 Å) bonds per nm², for the two new faces together."], "on_the_method": {"known_error": "None applies, since it gives no value."}}, "run_times": {"this_property": ["The learned potential PET-OMat, first guess at the structure, which DFT may not use (7 atoms): 8 s on 4 vCPUs (AMD EPYC).", "The learned potential PET-OMat, screening and relaxations of candidate slabs, 3 runs (at most 112 atoms): from 42 s (1 face) to 4.1 min (14 faces) on 16 vCPUs, summing to 5.8 min.", "r²SCAN+rVV10 relaxation in a fixed cell (14 atoms, 64 k-points, cell with vacuum, 5 steps): 30 s on 4 vCPUs (AMD EPYC 9R45).", "r²SCAN+rVV10 relaxation in a fixed cell, 5 runs (cell with vacuum): from 2.5 min (28 atoms, 32 k-points, 8 steps) to 14 min (56 atoms, 16 k-points, 19 steps) on 16 vCPUs, summing to 28 min.", "r²SCAN+rVV10 single point, 5 runs: from 69 s (14 atoms, 144 k-points, cell with vacuum) to 2.7 min (7 atoms, 1,008 k-points) on 4 vCPUs (Intel Xeon), summing to 9.8 min.", "r²SCAN+rVV10 single point, 6 runs: from 32 s (7 atoms, 1,080 k-points) to 2.8 min (56 atoms, 36 k-points, cell with vacuum) on 16 vCPUs (AMD EPYC), summing to 11 min.", "Together these used 12 vCPU-hours.", "These runs were for 6 cuts of its faces together."]}}